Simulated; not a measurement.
{"series": "2 H, at the vacancy that O187 leaves in a stack of Al₂O₃ on Al₀.₂₅Ga₀.₇₅N(0001), and in stacks of the same bonding, by the channel's share of Al", "what_changes": "the channel's share of Al", "about": "These values are gathered from the members' own records, and the series may have further members that aren't given here. A pair of members is compared in the methods that have both. The methods disagree on it if two put it in opposite orders, each by more than any stated margin, and it's otherwise too close to tell if one is within that margin. Signs are counted likewise. A percentage is null where the mean size is within the margin. Agreement between methods doesn't show that they're right.", "quantities": [{"quantity": "the binding energy against the free atoms or radicals, in eV, with the Fermi level at mid-gap in the material that each member names", "methods_and_checks": [{"for": ["0%: a vacancy of O, with GaN"], "about": "Plane-wave PAW DFT, with waves that fade out about a cutoff of 510 eV and end at 561, the one k-point (¼, ¼, ¼) and 0.01 eV of Gaussian smearing. The meta-GGA r²SCAN and the screened hybrid HSE06 each relaxed all the atoms, at a fixed lattice. The learned potential PET-MAD proposed the forms. Each defect is in its lowest held charge, and a group such as OH is whole unless a note says otherwise. A layer's band edges are calculated apart, in the same functional on a k-mesh, and lined up by the potential at its inner atoms. They are the bulk material's, and lack a thin layer's confinement, though a monolayer's are those of the lone sheet. A crystal's have r²SCAN's shift from spin–orbit coupling, which nothing else has, and a glass's lie in the tails of its bands. Against 10 measured activation energies of H₂'s reaction with dangling bonds and of the H's loss, with zero-point terms, HSE06 was 0.35 eV off on average (16% of their size). That missed our marks, but beat predicting no change between like cases. The others' mean misses were: HISS 0.36 eV (17%), r²SCAN 0.39 eV (18%). At the Si and Ge of a channel, its barriers counted from H₂ in the gas were on average 0.33 eV too low (21%), and its energies to free an H atom 0.48 eV too high (18%). Some of the measured barriers count from H₂ dissolved in the oxide, which could move that first error by 0.1 eV (6%) either way. Those are all in Si, SiGe, SiC or SiO₂, and no other material's, passivant's or step's energy was checked. r²SCAN's anharmonic X–H stretches were on average 2.6% from 12 measured ones, some of them on free surfaces. That failed our check, as it did no better between like cases than predicting no change. Against 10 measured levels of dangling bonds at Si and SiC under SiO₂, HSE06 was 0.58 eV off on average (28% of the gap). That failed our check, as it did no better between like cases than predicting no change. On Si its +1/0 levels were on average 0.31 eV too low (28%), and its 0/−1 levels 0.13 eV too high (12%). On SiC those of a C adatom over a second-layer C, which may not be the measured centre, were 2.01 eV too high (62%). On the hollow site, which was tried afterwards, its +1/0 level was 0.43 eV too low (13%), and its 0/−1 level 0.92 eV too high (28%). Against 46 measured levels of main-group defects in bulk crystals, placed in the middle of such stacks' channels, HSE06 gave a value for 43, and was 0.13 eV off on average (7% of the gap). That missed our marks, but beat predicting no change between like cases. Against 24 measured levels of transition metals placed likewise, HSE06 was 0.18 eV off on average (13% of the gap). That passed our check. Against 9 measured levels in insulators, which are less surely assigned, HSE06 gave a value for 7, and was 0.54 eV off on average (8% of the insulator's calculated gap), mostly too low. That missed our marks, but beat predicting no change between like cases. Against 36 measured valence offsets at insulators, HSE06 was 0.73 eV off on average (36% of their size), mostly too low. That missed our marks, but beat predicting no change between like cases. HSE06's isotropic hyperfine couplings were a median of 22% from 9 measured ones. That missed our marks, but beat predicting no change between like cases. For Al₂O₃ on GaN(0001), the HSE06 barrier for holes from GaN into amorphous Al₂O₃, at its (0001) face, is 0.65 eV (60%) under the median of 5 laboratories' measurements, which span 1.4 eV. For Al₂O₃ on GaN(0001), the HSE06 barrier for holes from GaN into amorphous Al₂O₃, at its (000-1) face, is 0.56 eV (28%) under one laboratory's measurement. For Al₂O₃ on GaN(0001), the HSE06 barrier for electrons from GaN into amorphous Al₂O₃, at its (0001) face, is 0.40 eV (18%) under one laboratory's measurement. On Al₂O₃ on GaN(0001): The disorder of so small a cell leaves a built-in field of about 0.9 V/nm in the film, in HSE06, which shifts its levels with depth. The Al₂O₃ has partly ordered, following the crystal, with its O in five planes, so it is no true glass, though its band edges are taken as the glass's."}, {"for": ["25%: a vacancy of O, with Al₀.₂₅Ga₀.₇₅N"], "about": "Plane-wave PAW DFT, with waves that fade out about a cutoff of 510 eV and end at 561, the one k-point (¼, ¼, ¼) and 0.01 eV of Gaussian smearing. The meta-GGA r²SCAN and the screened hybrid HSE06 each relaxed all the atoms, at a fixed lattice. The learned potential PET-MAD proposed the forms. Each defect is in its lowest held charge, and a group such as OH is whole unless a note says otherwise. A layer's band edges are calculated apart, in the same functional on a k-mesh, and lined up by the potential at its inner atoms. They are the bulk material's, and lack a thin layer's confinement, though a monolayer's are those of the lone sheet. A crystal's have r²SCAN's shift from spin–orbit coupling, which nothing else has, and a glass's lie in the tails of its bands. Against 10 measured activation energies of H₂'s reaction with dangling bonds and of the H's loss, with zero-point terms, HSE06 was 0.35 eV off on average (16% of their size). That missed our marks, but beat predicting no change between like cases. The others' mean misses were: HISS 0.36 eV (17%), r²SCAN 0.39 eV (18%). At the Si and Ge of a channel, its barriers counted from H₂ in the gas were on average 0.33 eV too low (21%), and its energies to free an H atom 0.48 eV too high (18%). Some of the measured barriers count from H₂ dissolved in the oxide, which could move that first error by 0.1 eV (6%) either way. Those are all in Si, SiGe, SiC or SiO₂, and no other material's, passivant's or step's energy was checked. r²SCAN's anharmonic X–H stretches were on average 2.6% from 12 measured ones, some of them on free surfaces. That failed our check, as it did no better between like cases than predicting no change. Against 10 measured levels of dangling bonds at Si and SiC under SiO₂, HSE06 was 0.58 eV off on average (28% of the gap). That failed our check, as it did no better between like cases than predicting no change. On Si its +1/0 levels were on average 0.31 eV too low (28%), and its 0/−1 levels 0.13 eV too high (12%). On SiC those of a C adatom over a second-layer C, which may not be the measured centre, were 2.01 eV too high (62%). On the hollow site, which was tried afterwards, its +1/0 level was 0.43 eV too low (13%), and its 0/−1 level 0.92 eV too high (28%). Against 46 measured levels of main-group defects in bulk crystals, placed in the middle of such stacks' channels, HSE06 gave a value for 43, and was 0.13 eV off on average (7% of the gap). That missed our marks, but beat predicting no change between like cases. Against 24 measured levels of transition metals placed likewise, HSE06 was 0.18 eV off on average (13% of the gap). That passed our check. Against 9 measured levels in insulators, which are less surely assigned, HSE06 gave a value for 7, and was 0.54 eV off on average (8% of the insulator's calculated gap), mostly too low. That missed our marks, but beat predicting no change between like cases. Against 36 measured valence offsets at insulators, HSE06 was 0.73 eV off on average (36% of their size), mostly too low. That missed our marks, but beat predicting no change between like cases. HSE06's isotropic hyperfine couplings were a median of 22% from 9 measured ones. That missed our marks, but beat predicting no change between like cases. For Al₂O₃ on Al₀.₂₅Ga₀.₇₅N(0001), the HSE06 barrier for holes from Al₀.₂₅Ga₀.₇₅N into amorphous Al₂O₃, at its (0001) face, is 0.77 eV (77%) under the median of 2 laboratories' measurements. For Al₂O₃ on Al₀.₂₅Ga₀.₇₅N(0001), the HSE06 barrier for electrons from Al₀.₂₅Ga₀.₇₅N into amorphous Al₂O₃, at its (0001) face, is 0.64 eV (30%) under one laboratory's measurement. On Al₂O₃ on Al₀.₂₅Ga₀.₇₅N(0001): The disorder of so small a cell leaves a built-in field of about 0.6 V/nm in the film, in HSE06, which shifts its levels with depth. The Al₂O₃ has partly ordered, following the crystal, with its O in five planes, so it is no true glass, though its band edges are taken as the glass's."}], "members": [{"member": "0%: a vacancy of O, with GaN", "note": "At mid-gap HSE06 has the charge 0 when bare, and +2 with the passivant. In HSE06's charge +4 the passivant has left the vacancy's neighbours, and bonds only to N11 and O237. The stack's own N11 lies within 1.2 Å of the vacant site, so that charge's energies and levels aren't those of an open vacancy. In HSE06's charge +3 the passivant has left the vacancy's neighbours, and bonds only to N11 and O237. The stack's own N11 lies within 1.2 Å of the vacant site, so that charge's energies and levels aren't those of an open vacancy. In HSE06's charge +2 the passivant has left the vacancy's neighbours, and bonds only to N11 and O185. The stack's own N11 lies within 1.2 Å of the vacant site, so that charge's energies and levels aren't those of an open vacancy. In HSE06's charge +1 the passivant has left the vacancy's neighbours, and bonds only to N11 and O185. The stack's own N11 lies within 1.2 Å of the vacant site, so that charge's energies and levels aren't those of an open vacancy. This site's other passivants may count from the higher form, so their energies needn't compare with these. Bare: In r²SCAN charge +2 lies 0.62 eV lower, by its relaxation alone, once the defect has moved to a site nearby, which isn't counted here. Bare: In HSE06's charge +2, 0, −1 and −2 a neighbouring N has moved into the vacant site and left its own, which makes another defect. So a level between such a charge and another joins two different defects. With the passivant: In HSE06's charge +4, +3, +2 and +1 a neighbouring N has moved into the vacant site and left its own, which makes another defect. So a level between such a charge and another joins two different defects. With the passivant: In charge +4 and +3 the atoms ended in different forms in HSE06 and r²SCAN, so part of their difference is one of structure.", "HSE06": 6.0}, {"member": "25%: a vacancy of O, with Al₀.₂₅Ga₀.₇₅N", "note": "At mid-gap HSE06 has the charge 0 when bare, and +2 with the passivant. In HSE06's charge +4 the passivant has left the vacancy's neighbours, and bonds only to N11 and O185. The stack's own N11 lies within 1.2 Å of the vacant site, so that charge's energies and levels aren't those of an open vacancy. In HSE06's charge +3 the passivant has left the vacancy's neighbours, and bonds only to N11 and O185. The stack's own N11 lies within 1.2 Å of the vacant site, so that charge's energies and levels aren't those of an open vacancy. In HSE06's charge +2 the passivant has left the vacancy's neighbours, and bonds only to N11 and O185. The stack's own N11 lies within 1.2 Å of the vacant site, so that charge's energies and levels aren't those of an open vacancy. Bare: In r²SCAN charge +2 lies 3.82 eV lower, by its relaxation alone, once the defect has moved to a site nearby, which isn't counted here. Bare: In HSE06's charge +1, 0, −1 and −2 a neighbouring N has moved into the vacant site and left its own, which makes another defect. So a level between such a charge and another joins two different defects. With the passivant: In HSE06's charge +4, +3 and +2 a neighbouring N has moved into the vacant site and left its own, which makes another defect. So a level between such a charge and another joins two different defects. With the passivant: In charge +1 the atoms ended in different forms in HSE06 and r²SCAN, so part of their difference is one of structure."}]}, {"quantity": "the energy that passivation takes up, in eV, with atoms exchanged with their elements and the Fermi level at mid-gap in the material that each member names", "methods_and_checks": [{"for": ["0%: a vacancy of O, with GaN"], "about": "Plane-wave PAW DFT, with waves that fade out about a cutoff of 510 eV and end at 561, the one k-point (¼, ¼, ¼) and 0.01 eV of Gaussian smearing. The meta-GGA r²SCAN and the screened hybrid HSE06 each relaxed all the atoms, at a fixed lattice. The learned potential PET-MAD proposed the forms. Each defect is in its lowest held charge, and a group such as OH is whole unless a note says otherwise. A layer's band edges are calculated apart, in the same functional on a k-mesh, and lined up by the potential at its inner atoms. They are the bulk material's, and lack a thin layer's confinement, though a monolayer's are those of the lone sheet. A crystal's have r²SCAN's shift from spin–orbit coupling, which nothing else has, and a glass's lie in the tails of its bands. Against 10 measured activation energies of H₂'s reaction with dangling bonds and of the H's loss, with zero-point terms, HSE06 was 0.35 eV off on average (16% of their size). That missed our marks, but beat predicting no change between like cases. The others' mean misses were: HISS 0.36 eV (17%), r²SCAN 0.39 eV (18%). At the Si and Ge of a channel, its barriers counted from H₂ in the gas were on average 0.33 eV too low (21%), and its energies to free an H atom 0.48 eV too high (18%). Some of the measured barriers count from H₂ dissolved in the oxide, which could move that first error by 0.1 eV (6%) either way. Those are all in Si, SiGe, SiC or SiO₂, and no other material's, passivant's or step's energy was checked. r²SCAN's anharmonic X–H stretches were on average 2.6% from 12 measured ones, some of them on free surfaces. That failed our check, as it did no better between like cases than predicting no change. Against 10 measured levels of dangling bonds at Si and SiC under SiO₂, HSE06 was 0.58 eV off on average (28% of the gap). That failed our check, as it did no better between like cases than predicting no change. On Si its +1/0 levels were on average 0.31 eV too low (28%), and its 0/−1 levels 0.13 eV too high (12%). On SiC those of a C adatom over a second-layer C, which may not be the measured centre, were 2.01 eV too high (62%). On the hollow site, which was tried afterwards, its +1/0 level was 0.43 eV too low (13%), and its 0/−1 level 0.92 eV too high (28%). Against 46 measured levels of main-group defects in bulk crystals, placed in the middle of such stacks' channels, HSE06 gave a value for 43, and was 0.13 eV off on average (7% of the gap). That missed our marks, but beat predicting no change between like cases. Against 24 measured levels of transition metals placed likewise, HSE06 was 0.18 eV off on average (13% of the gap). That passed our check. Against 9 measured levels in insulators, which are less surely assigned, HSE06 gave a value for 7, and was 0.54 eV off on average (8% of the insulator's calculated gap), mostly too low. That missed our marks, but beat predicting no change between like cases. Against 36 measured valence offsets at insulators, HSE06 was 0.73 eV off on average (36% of their size), mostly too low. That missed our marks, but beat predicting no change between like cases. HSE06's isotropic hyperfine couplings were a median of 22% from 9 measured ones. That missed our marks, but beat predicting no change between like cases. For Al₂O₃ on GaN(0001), the HSE06 barrier for holes from GaN into amorphous Al₂O₃, at its (0001) face, is 0.65 eV (60%) under the median of 5 laboratories' measurements, which span 1.4 eV. For Al₂O₃ on GaN(0001), the HSE06 barrier for holes from GaN into amorphous Al₂O₃, at its (000-1) face, is 0.56 eV (28%) under one laboratory's measurement. For Al₂O₃ on GaN(0001), the HSE06 barrier for electrons from GaN into amorphous Al₂O₃, at its (0001) face, is 0.40 eV (18%) under one laboratory's measurement. On Al₂O₃ on GaN(0001): The disorder of so small a cell leaves a built-in field of about 0.9 V/nm in the film, in HSE06, which shifts its levels with depth. The Al₂O₃ has partly ordered, following the crystal, with its O in five planes, so it is no true glass, though its band edges are taken as the glass's."}, {"for": ["25%: a vacancy of O, with Al₀.₂₅Ga₀.₇₅N"], "about": "Plane-wave PAW DFT, with waves that fade out about a cutoff of 510 eV and end at 561, the one k-point (¼, ¼, ¼) and 0.01 eV of Gaussian smearing. The meta-GGA r²SCAN and the screened hybrid HSE06 each relaxed all the atoms, at a fixed lattice. The learned potential PET-MAD proposed the forms. Each defect is in its lowest held charge, and a group such as OH is whole unless a note says otherwise. A layer's band edges are calculated apart, in the same functional on a k-mesh, and lined up by the potential at its inner atoms. They are the bulk material's, and lack a thin layer's confinement, though a monolayer's are those of the lone sheet. A crystal's have r²SCAN's shift from spin–orbit coupling, which nothing else has, and a glass's lie in the tails of its bands. Against 10 measured activation energies of H₂'s reaction with dangling bonds and of the H's loss, with zero-point terms, HSE06 was 0.35 eV off on average (16% of their size). That missed our marks, but beat predicting no change between like cases. The others' mean misses were: HISS 0.36 eV (17%), r²SCAN 0.39 eV (18%). At the Si and Ge of a channel, its barriers counted from H₂ in the gas were on average 0.33 eV too low (21%), and its energies to free an H atom 0.48 eV too high (18%). Some of the measured barriers count from H₂ dissolved in the oxide, which could move that first error by 0.1 eV (6%) either way. Those are all in Si, SiGe, SiC or SiO₂, and no other material's, passivant's or step's energy was checked. r²SCAN's anharmonic X–H stretches were on average 2.6% from 12 measured ones, some of them on free surfaces. That failed our check, as it did no better between like cases than predicting no change. Against 10 measured levels of dangling bonds at Si and SiC under SiO₂, HSE06 was 0.58 eV off on average (28% of the gap). That failed our check, as it did no better between like cases than predicting no change. On Si its +1/0 levels were on average 0.31 eV too low (28%), and its 0/−1 levels 0.13 eV too high (12%). On SiC those of a C adatom over a second-layer C, which may not be the measured centre, were 2.01 eV too high (62%). On the hollow site, which was tried afterwards, its +1/0 level was 0.43 eV too low (13%), and its 0/−1 level 0.92 eV too high (28%). Against 46 measured levels of main-group defects in bulk crystals, placed in the middle of such stacks' channels, HSE06 gave a value for 43, and was 0.13 eV off on average (7% of the gap). That missed our marks, but beat predicting no change between like cases. Against 24 measured levels of transition metals placed likewise, HSE06 was 0.18 eV off on average (13% of the gap). That passed our check. Against 9 measured levels in insulators, which are less surely assigned, HSE06 gave a value for 7, and was 0.54 eV off on average (8% of the insulator's calculated gap), mostly too low. That missed our marks, but beat predicting no change between like cases. Against 36 measured valence offsets at insulators, HSE06 was 0.73 eV off on average (36% of their size), mostly too low. That missed our marks, but beat predicting no change between like cases. HSE06's isotropic hyperfine couplings were a median of 22% from 9 measured ones. That missed our marks, but beat predicting no change between like cases. For Al₂O₃ on Al₀.₂₅Ga₀.₇₅N(0001), the HSE06 barrier for holes from Al₀.₂₅Ga₀.₇₅N into amorphous Al₂O₃, at its (0001) face, is 0.77 eV (77%) under the median of 2 laboratories' measurements. For Al₂O₃ on Al₀.₂₅Ga₀.₇₅N(0001), the HSE06 barrier for electrons from Al₀.₂₅Ga₀.₇₅N into amorphous Al₂O₃, at its (0001) face, is 0.64 eV (30%) under one laboratory's measurement. On Al₂O₃ on Al₀.₂₅Ga₀.₇₅N(0001): The disorder of so small a cell leaves a built-in field of about 0.6 V/nm in the film, in HSE06, which shifts its levels with depth. The Al₂O₃ has partly ordered, following the crystal, with its O in five planes, so it is no true glass, though its band edges are taken as the glass's."}], "members": [{"member": "0%: a vacancy of O, with GaN", "note": "At mid-gap HSE06 has the charge 0 when bare, and +2 with the passivant. In HSE06's charge +4 the passivant has left the vacancy's neighbours, and bonds only to N11 and O237. The stack's own N11 lies within 1.2 Å of the vacant site, so that charge's energies and levels aren't those of an open vacancy. In HSE06's charge +3 the passivant has left the vacancy's neighbours, and bonds only to N11 and O237. The stack's own N11 lies within 1.2 Å of the vacant site, so that charge's energies and levels aren't those of an open vacancy. In HSE06's charge +2 the passivant has left the vacancy's neighbours, and bonds only to N11 and O185. The stack's own N11 lies within 1.2 Å of the vacant site, so that charge's energies and levels aren't those of an open vacancy. In HSE06's charge +1 the passivant has left the vacancy's neighbours, and bonds only to N11 and O185. The stack's own N11 lies within 1.2 Å of the vacant site, so that charge's energies and levels aren't those of an open vacancy. This site's other passivants may count from the higher form, so their energies needn't compare with these. Bare: In r²SCAN charge +2 lies 0.62 eV lower, by its relaxation alone, once the defect has moved to a site nearby, which isn't counted here. Bare: In HSE06's charge +2, 0, −1 and −2 a neighbouring N has moved into the vacant site and left its own, which makes another defect. So a level between such a charge and another joins two different defects. With the passivant: In HSE06's charge +4, +3, +2 and +1 a neighbouring N has moved into the vacant site and left its own, which makes another defect. So a level between such a charge and another joins two different defects. With the passivant: In charge +4 and +3 the atoms ended in different forms in HSE06 and r²SCAN, so part of their difference is one of structure."}, {"member": "25%: a vacancy of O, with Al₀.₂₅Ga₀.₇₅N", "note": "At mid-gap HSE06 has the charge 0 when bare, and +2 with the passivant. In HSE06's charge +4 the passivant has left the vacancy's neighbours, and bonds only to N11 and O185. The stack's own N11 lies within 1.2 Å of the vacant site, so that charge's energies and levels aren't those of an open vacancy. In HSE06's charge +3 the passivant has left the vacancy's neighbours, and bonds only to N11 and O185. The stack's own N11 lies within 1.2 Å of the vacant site, so that charge's energies and levels aren't those of an open vacancy. In HSE06's charge +2 the passivant has left the vacancy's neighbours, and bonds only to N11 and O185. The stack's own N11 lies within 1.2 Å of the vacant site, so that charge's energies and levels aren't those of an open vacancy. Bare: In r²SCAN charge +2 lies 3.82 eV lower, by its relaxation alone, once the defect has moved to a site nearby, which isn't counted here. Bare: In HSE06's charge +1, 0, −1 and −2 a neighbouring N has moved into the vacant site and left its own, which makes another defect. So a level between such a charge and another joins two different defects. With the passivant: In HSE06's charge +4, +3 and +2 a neighbouring N has moved into the vacant site and left its own, which makes another defect. So a level between such a charge and another joins two different defects. With the passivant: In charge +1 the atoms ended in different forms in HSE06 and r²SCAN, so part of their difference is one of structure."}]}, {"quantity": "the level +4/+3 with the passivant, in eV over the valence edge of the material that each member names", "methods_and_checks": [{"for": ["0%: a vacancy of O, with GaN"], "about": "Plane-wave PAW DFT, with waves that fade out about a cutoff of 510 eV and end at 561, the one k-point (¼, ¼, ¼) and 0.01 eV of Gaussian smearing. The meta-GGA r²SCAN and the screened hybrid HSE06 each relaxed all the atoms, at a fixed lattice. The learned potential PET-MAD proposed the forms. Each defect is in its lowest held charge, and a group such as OH is whole unless a note says otherwise. A layer's band edges are calculated apart, in the same functional on a k-mesh, and lined up by the potential at its inner atoms. They are the bulk material's, and lack a thin layer's confinement, though a monolayer's are those of the lone sheet. A crystal's have r²SCAN's shift from spin–orbit coupling, which nothing else has, and a glass's lie in the tails of its bands. Against 10 measured activation energies of H₂'s reaction with dangling bonds and of the H's loss, with zero-point terms, HSE06 was 0.35 eV off on average (16% of their size). That missed our marks, but beat predicting no change between like cases. The others' mean misses were: HISS 0.36 eV (17%), r²SCAN 0.39 eV (18%). At the Si and Ge of a channel, its barriers counted from H₂ in the gas were on average 0.33 eV too low (21%), and its energies to free an H atom 0.48 eV too high (18%). Some of the measured barriers count from H₂ dissolved in the oxide, which could move that first error by 0.1 eV (6%) either way. Those are all in Si, SiGe, SiC or SiO₂, and no other material's, passivant's or step's energy was checked. r²SCAN's anharmonic X–H stretches were on average 2.6% from 12 measured ones, some of them on free surfaces. That failed our check, as it did no better between like cases than predicting no change. Against 10 measured levels of dangling bonds at Si and SiC under SiO₂, HSE06 was 0.58 eV off on average (28% of the gap). That failed our check, as it did no better between like cases than predicting no change. On Si its +1/0 levels were on average 0.31 eV too low (28%), and its 0/−1 levels 0.13 eV too high (12%). On SiC those of a C adatom over a second-layer C, which may not be the measured centre, were 2.01 eV too high (62%). On the hollow site, which was tried afterwards, its +1/0 level was 0.43 eV too low (13%), and its 0/−1 level 0.92 eV too high (28%). Against 46 measured levels of main-group defects in bulk crystals, placed in the middle of such stacks' channels, HSE06 gave a value for 43, and was 0.13 eV off on average (7% of the gap). That missed our marks, but beat predicting no change between like cases. Against 24 measured levels of transition metals placed likewise, HSE06 was 0.18 eV off on average (13% of the gap). That passed our check. Against 9 measured levels in insulators, which are less surely assigned, HSE06 gave a value for 7, and was 0.54 eV off on average (8% of the insulator's calculated gap), mostly too low. That missed our marks, but beat predicting no change between like cases. Against 36 measured valence offsets at insulators, HSE06 was 0.73 eV off on average (36% of their size), mostly too low. That missed our marks, but beat predicting no change between like cases. HSE06's isotropic hyperfine couplings were a median of 22% from 9 measured ones. That missed our marks, but beat predicting no change between like cases. For Al₂O₃ on GaN(0001), the HSE06 barrier for holes from GaN into amorphous Al₂O₃, at its (0001) face, is 0.65 eV (60%) under the median of 5 laboratories' measurements, which span 1.4 eV. For Al₂O₃ on GaN(0001), the HSE06 barrier for holes from GaN into amorphous Al₂O₃, at its (000-1) face, is 0.56 eV (28%) under one laboratory's measurement. For Al₂O₃ on GaN(0001), the HSE06 barrier for electrons from GaN into amorphous Al₂O₃, at its (0001) face, is 0.40 eV (18%) under one laboratory's measurement. On Al₂O₃ on GaN(0001): The disorder of so small a cell leaves a built-in field of about 0.9 V/nm in the film, in HSE06, which shifts its levels with depth. The Al₂O₃ has partly ordered, following the crystal, with its O in five planes, so it is no true glass, though its band edges are taken as the glass's."}, {"for": ["25%: a vacancy of O, with Al₀.₂₅Ga₀.₇₅N"], "about": "Plane-wave PAW DFT, with waves that fade out about a cutoff of 510 eV and end at 561, the one k-point (¼, ¼, ¼) and 0.01 eV of Gaussian smearing. The meta-GGA r²SCAN and the screened hybrid HSE06 each relaxed all the atoms, at a fixed lattice. The learned potential PET-MAD proposed the forms. Each defect is in its lowest held charge, and a group such as OH is whole unless a note says otherwise. A layer's band edges are calculated apart, in the same functional on a k-mesh, and lined up by the potential at its inner atoms. They are the bulk material's, and lack a thin layer's confinement, though a monolayer's are those of the lone sheet. A crystal's have r²SCAN's shift from spin–orbit coupling, which nothing else has, and a glass's lie in the tails of its bands. Against 10 measured activation energies of H₂'s reaction with dangling bonds and of the H's loss, with zero-point terms, HSE06 was 0.35 eV off on average (16% of their size). That missed our marks, but beat predicting no change between like cases. The others' mean misses were: HISS 0.36 eV (17%), r²SCAN 0.39 eV (18%). At the Si and Ge of a channel, its barriers counted from H₂ in the gas were on average 0.33 eV too low (21%), and its energies to free an H atom 0.48 eV too high (18%). Some of the measured barriers count from H₂ dissolved in the oxide, which could move that first error by 0.1 eV (6%) either way. Those are all in Si, SiGe, SiC or SiO₂, and no other material's, passivant's or step's energy was checked. r²SCAN's anharmonic X–H stretches were on average 2.6% from 12 measured ones, some of them on free surfaces. That failed our check, as it did no better between like cases than predicting no change. Against 10 measured levels of dangling bonds at Si and SiC under SiO₂, HSE06 was 0.58 eV off on average (28% of the gap). That failed our check, as it did no better between like cases than predicting no change. On Si its +1/0 levels were on average 0.31 eV too low (28%), and its 0/−1 levels 0.13 eV too high (12%). On SiC those of a C adatom over a second-layer C, which may not be the measured centre, were 2.01 eV too high (62%). On the hollow site, which was tried afterwards, its +1/0 level was 0.43 eV too low (13%), and its 0/−1 level 0.92 eV too high (28%). Against 46 measured levels of main-group defects in bulk crystals, placed in the middle of such stacks' channels, HSE06 gave a value for 43, and was 0.13 eV off on average (7% of the gap). That missed our marks, but beat predicting no change between like cases. Against 24 measured levels of transition metals placed likewise, HSE06 was 0.18 eV off on average (13% of the gap). That passed our check. Against 9 measured levels in insulators, which are less surely assigned, HSE06 gave a value for 7, and was 0.54 eV off on average (8% of the insulator's calculated gap), mostly too low. That missed our marks, but beat predicting no change between like cases. Against 36 measured valence offsets at insulators, HSE06 was 0.73 eV off on average (36% of their size), mostly too low. That missed our marks, but beat predicting no change between like cases. HSE06's isotropic hyperfine couplings were a median of 22% from 9 measured ones. That missed our marks, but beat predicting no change between like cases. For Al₂O₃ on Al₀.₂₅Ga₀.₇₅N(0001), the HSE06 barrier for holes from Al₀.₂₅Ga₀.₇₅N into amorphous Al₂O₃, at its (0001) face, is 0.77 eV (77%) under the median of 2 laboratories' measurements. For Al₂O₃ on Al₀.₂₅Ga₀.₇₅N(0001), the HSE06 barrier for electrons from Al₀.₂₅Ga₀.₇₅N into amorphous Al₂O₃, at its (0001) face, is 0.64 eV (30%) under one laboratory's measurement. On Al₂O₃ on Al₀.₂₅Ga₀.₇₅N(0001): The disorder of so small a cell leaves a built-in field of about 0.6 V/nm in the film, in HSE06, which shifts its levels with depth. The Al₂O₃ has partly ordered, following the crystal, with its O in five planes, so it is no true glass, though its band edges are taken as the glass's."}], "members": [{"member": "0%: a vacancy of O, with GaN", "note": "In HSE06's charge +4 the passivant has left the vacancy's neighbours, and bonds only to N11 and O237. The stack's own N11 lies within 1.2 Å of the vacant site, so that charge's energies and levels aren't those of an open vacancy. In HSE06's charge +3 the passivant has left the vacancy's neighbours, and bonds only to N11 and O237. The stack's own N11 lies within 1.2 Å of the vacant site, so that charge's energies and levels aren't those of an open vacancy. In HSE06's charge +2 the passivant has left the vacancy's neighbours, and bonds only to N11 and O185. The stack's own N11 lies within 1.2 Å of the vacant site, so that charge's energies and levels aren't those of an open vacancy. In HSE06's charge +1 the passivant has left the vacancy's neighbours, and bonds only to N11 and O185. The stack's own N11 lies within 1.2 Å of the vacant site, so that charge's energies and levels aren't those of an open vacancy. This site's other passivants may count from the higher form, so their energies needn't compare with these. Bare: In r²SCAN charge +2 lies 0.62 eV lower, by its relaxation alone, once the defect has moved to a site nearby, which isn't counted here. Bare: In HSE06's charge +2, 0, −1 and −2 a neighbouring N has moved into the vacant site and left its own, which makes another defect. So a level between such a charge and another joins two different defects. With the passivant: In HSE06's charge +4, +3, +2 and +1 a neighbouring N has moved into the vacant site and left its own, which makes another defect. So a level between such a charge and another joins two different defects. With the passivant: In charge +4 and +3 the atoms ended in different forms in HSE06 and r²SCAN, so part of their difference is one of structure.", "r²SCAN": 0.08}, {"member": "25%: a vacancy of O, with Al₀.₂₅Ga₀.₇₅N", "note": "In HSE06 these two charges are never the lowest together. In HSE06's charge +4 the passivant has left the vacancy's neighbours, and bonds only to N11 and O185. The stack's own N11 lies within 1.2 Å of the vacant site, so that charge's energies and levels aren't those of an open vacancy. In HSE06's charge +3 the passivant has left the vacancy's neighbours, and bonds only to N11 and O185. The stack's own N11 lies within 1.2 Å of the vacant site, so that charge's energies and levels aren't those of an open vacancy. In HSE06's charge +2 the passivant has left the vacancy's neighbours, and bonds only to N11 and O185. The stack's own N11 lies within 1.2 Å of the vacant site, so that charge's energies and levels aren't those of an open vacancy. Bare: In r²SCAN charge +2 lies 3.82 eV lower, by its relaxation alone, once the defect has moved to a site nearby, which isn't counted here. Bare: In HSE06's charge +1, 0, −1 and −2 a neighbouring N has moved into the vacant site and left its own, which makes another defect. So a level between such a charge and another joins two different defects. With the passivant: In HSE06's charge +4, +3 and +2 a neighbouring N has moved into the vacant site and left its own, which makes another defect. So a level between such a charge and another joins two different defects. With the passivant: In charge +1 the atoms ended in different forms in HSE06 and r²SCAN, so part of their difference is one of structure."}]}, {"quantity": "the level +3/+2 with the passivant, in eV over the valence edge of the material that each member names", "methods_and_checks": [{"for": ["0%: a vacancy of O, with GaN"], "about": "Plane-wave PAW DFT, with waves that fade out about a cutoff of 510 eV and end at 561, the one k-point (¼, ¼, ¼) and 0.01 eV of Gaussian smearing. The meta-GGA r²SCAN and the screened hybrid HSE06 each relaxed all the atoms, at a fixed lattice. The learned potential PET-MAD proposed the forms. Each defect is in its lowest held charge, and a group such as OH is whole unless a note says otherwise. A layer's band edges are calculated apart, in the same functional on a k-mesh, and lined up by the potential at its inner atoms. They are the bulk material's, and lack a thin layer's confinement, though a monolayer's are those of the lone sheet. A crystal's have r²SCAN's shift from spin–orbit coupling, which nothing else has, and a glass's lie in the tails of its bands. Against 10 measured activation energies of H₂'s reaction with dangling bonds and of the H's loss, with zero-point terms, HSE06 was 0.35 eV off on average (16% of their size). That missed our marks, but beat predicting no change between like cases. The others' mean misses were: HISS 0.36 eV (17%), r²SCAN 0.39 eV (18%). At the Si and Ge of a channel, its barriers counted from H₂ in the gas were on average 0.33 eV too low (21%), and its energies to free an H atom 0.48 eV too high (18%). Some of the measured barriers count from H₂ dissolved in the oxide, which could move that first error by 0.1 eV (6%) either way. Those are all in Si, SiGe, SiC or SiO₂, and no other material's, passivant's or step's energy was checked. r²SCAN's anharmonic X–H stretches were on average 2.6% from 12 measured ones, some of them on free surfaces. That failed our check, as it did no better between like cases than predicting no change. Against 10 measured levels of dangling bonds at Si and SiC under SiO₂, HSE06 was 0.58 eV off on average (28% of the gap). That failed our check, as it did no better between like cases than predicting no change. On Si its +1/0 levels were on average 0.31 eV too low (28%), and its 0/−1 levels 0.13 eV too high (12%). On SiC those of a C adatom over a second-layer C, which may not be the measured centre, were 2.01 eV too high (62%). On the hollow site, which was tried afterwards, its +1/0 level was 0.43 eV too low (13%), and its 0/−1 level 0.92 eV too high (28%). Against 46 measured levels of main-group defects in bulk crystals, placed in the middle of such stacks' channels, HSE06 gave a value for 43, and was 0.13 eV off on average (7% of the gap). That missed our marks, but beat predicting no change between like cases. Against 24 measured levels of transition metals placed likewise, HSE06 was 0.18 eV off on average (13% of the gap). That passed our check. Against 9 measured levels in insulators, which are less surely assigned, HSE06 gave a value for 7, and was 0.54 eV off on average (8% of the insulator's calculated gap), mostly too low. That missed our marks, but beat predicting no change between like cases. Against 36 measured valence offsets at insulators, HSE06 was 0.73 eV off on average (36% of their size), mostly too low. That missed our marks, but beat predicting no change between like cases. HSE06's isotropic hyperfine couplings were a median of 22% from 9 measured ones. That missed our marks, but beat predicting no change between like cases. For Al₂O₃ on GaN(0001), the HSE06 barrier for holes from GaN into amorphous Al₂O₃, at its (0001) face, is 0.65 eV (60%) under the median of 5 laboratories' measurements, which span 1.4 eV. For Al₂O₃ on GaN(0001), the HSE06 barrier for holes from GaN into amorphous Al₂O₃, at its (000-1) face, is 0.56 eV (28%) under one laboratory's measurement. For Al₂O₃ on GaN(0001), the HSE06 barrier for electrons from GaN into amorphous Al₂O₃, at its (0001) face, is 0.40 eV (18%) under one laboratory's measurement. On Al₂O₃ on GaN(0001): The disorder of so small a cell leaves a built-in field of about 0.9 V/nm in the film, in HSE06, which shifts its levels with depth. The Al₂O₃ has partly ordered, following the crystal, with its O in five planes, so it is no true glass, though its band edges are taken as the glass's."}, {"for": ["25%: a vacancy of O, with Al₀.₂₅Ga₀.₇₅N"], "about": "Plane-wave PAW DFT, with waves that fade out about a cutoff of 510 eV and end at 561, the one k-point (¼, ¼, ¼) and 0.01 eV of Gaussian smearing. The meta-GGA r²SCAN and the screened hybrid HSE06 each relaxed all the atoms, at a fixed lattice. The learned potential PET-MAD proposed the forms. Each defect is in its lowest held charge, and a group such as OH is whole unless a note says otherwise. A layer's band edges are calculated apart, in the same functional on a k-mesh, and lined up by the potential at its inner atoms. They are the bulk material's, and lack a thin layer's confinement, though a monolayer's are those of the lone sheet. A crystal's have r²SCAN's shift from spin–orbit coupling, which nothing else has, and a glass's lie in the tails of its bands. Against 10 measured activation energies of H₂'s reaction with dangling bonds and of the H's loss, with zero-point terms, HSE06 was 0.35 eV off on average (16% of their size). That missed our marks, but beat predicting no change between like cases. The others' mean misses were: HISS 0.36 eV (17%), r²SCAN 0.39 eV (18%). At the Si and Ge of a channel, its barriers counted from H₂ in the gas were on average 0.33 eV too low (21%), and its energies to free an H atom 0.48 eV too high (18%). Some of the measured barriers count from H₂ dissolved in the oxide, which could move that first error by 0.1 eV (6%) either way. Those are all in Si, SiGe, SiC or SiO₂, and no other material's, passivant's or step's energy was checked. r²SCAN's anharmonic X–H stretches were on average 2.6% from 12 measured ones, some of them on free surfaces. That failed our check, as it did no better between like cases than predicting no change. Against 10 measured levels of dangling bonds at Si and SiC under SiO₂, HSE06 was 0.58 eV off on average (28% of the gap). That failed our check, as it did no better between like cases than predicting no change. On Si its +1/0 levels were on average 0.31 eV too low (28%), and its 0/−1 levels 0.13 eV too high (12%). On SiC those of a C adatom over a second-layer C, which may not be the measured centre, were 2.01 eV too high (62%). On the hollow site, which was tried afterwards, its +1/0 level was 0.43 eV too low (13%), and its 0/−1 level 0.92 eV too high (28%). Against 46 measured levels of main-group defects in bulk crystals, placed in the middle of such stacks' channels, HSE06 gave a value for 43, and was 0.13 eV off on average (7% of the gap). That missed our marks, but beat predicting no change between like cases. Against 24 measured levels of transition metals placed likewise, HSE06 was 0.18 eV off on average (13% of the gap). That passed our check. Against 9 measured levels in insulators, which are less surely assigned, HSE06 gave a value for 7, and was 0.54 eV off on average (8% of the insulator's calculated gap), mostly too low. That missed our marks, but beat predicting no change between like cases. Against 36 measured valence offsets at insulators, HSE06 was 0.73 eV off on average (36% of their size), mostly too low. That missed our marks, but beat predicting no change between like cases. HSE06's isotropic hyperfine couplings were a median of 22% from 9 measured ones. That missed our marks, but beat predicting no change between like cases. For Al₂O₃ on Al₀.₂₅Ga₀.₇₅N(0001), the HSE06 barrier for holes from Al₀.₂₅Ga₀.₇₅N into amorphous Al₂O₃, at its (0001) face, is 0.77 eV (77%) under the median of 2 laboratories' measurements. For Al₂O₃ on Al₀.₂₅Ga₀.₇₅N(0001), the HSE06 barrier for electrons from Al₀.₂₅Ga₀.₇₅N into amorphous Al₂O₃, at its (0001) face, is 0.64 eV (30%) under one laboratory's measurement. On Al₂O₃ on Al₀.₂₅Ga₀.₇₅N(0001): The disorder of so small a cell leaves a built-in field of about 0.6 V/nm in the film, in HSE06, which shifts its levels with depth. The Al₂O₃ has partly ordered, following the crystal, with its O in five planes, so it is no true glass, though its band edges are taken as the glass's."}], "members": [{"member": "0%: a vacancy of O, with GaN", "note": "In HSE06's charge +4 the passivant has left the vacancy's neighbours, and bonds only to N11 and O237. The stack's own N11 lies within 1.2 Å of the vacant site, so that charge's energies and levels aren't those of an open vacancy. In HSE06's charge +3 the passivant has left the vacancy's neighbours, and bonds only to N11 and O237. The stack's own N11 lies within 1.2 Å of the vacant site, so that charge's energies and levels aren't those of an open vacancy. In HSE06's charge +2 the passivant has left the vacancy's neighbours, and bonds only to N11 and O185. The stack's own N11 lies within 1.2 Å of the vacant site, so that charge's energies and levels aren't those of an open vacancy. In HSE06's charge +1 the passivant has left the vacancy's neighbours, and bonds only to N11 and O185. The stack's own N11 lies within 1.2 Å of the vacant site, so that charge's energies and levels aren't those of an open vacancy. This site's other passivants may count from the higher form, so their energies needn't compare with these. Bare: In r²SCAN charge +2 lies 0.62 eV lower, by its relaxation alone, once the defect has moved to a site nearby, which isn't counted here. Bare: In HSE06's charge +2, 0, −1 and −2 a neighbouring N has moved into the vacant site and left its own, which makes another defect. So a level between such a charge and another joins two different defects. With the passivant: In HSE06's charge +4, +3, +2 and +1 a neighbouring N has moved into the vacant site and left its own, which makes another defect. So a level between such a charge and another joins two different defects. With the passivant: In charge +4 and +3 the atoms ended in different forms in HSE06 and r²SCAN, so part of their difference is one of structure.", "TASK": -0.02}, {"member": "25%: a vacancy of O, with Al₀.₂₅Ga₀.₇₅N", "note": "In HSE06 these two charges are never the lowest together. In HSE06's charge +4 the passivant has left the vacancy's neighbours, and bonds only to N11 and O185. The stack's own N11 lies within 1.2 Å of the vacant site, so that charge's energies and levels aren't those of an open vacancy. In HSE06's charge +3 the passivant has left the vacancy's neighbours, and bonds only to N11 and O185. The stack's own N11 lies within 1.2 Å of the vacant site, so that charge's energies and levels aren't those of an open vacancy. In HSE06's charge +2 the passivant has left the vacancy's neighbours, and bonds only to N11 and O185. The stack's own N11 lies within 1.2 Å of the vacant site, so that charge's energies and levels aren't those of an open vacancy. Bare: In r²SCAN charge +2 lies 3.82 eV lower, by its relaxation alone, once the defect has moved to a site nearby, which isn't counted here. Bare: In HSE06's charge +1, 0, −1 and −2 a neighbouring N has moved into the vacant site and left its own, which makes another defect. So a level between such a charge and another joins two different defects. With the passivant: In HSE06's charge +4, +3 and +2 a neighbouring N has moved into the vacant site and left its own, which makes another defect. So a level between such a charge and another joins two different defects. With the passivant: In charge +1 the atoms ended in different forms in HSE06 and r²SCAN, so part of their difference is one of structure."}]}, {"quantity": "the level +2/+1 with the passivant, in eV over the valence edge of the material that each member names", "methods_and_checks": [{"for": ["0%: a vacancy of O, with GaN"], "about": "Plane-wave PAW DFT, with waves that fade out about a cutoff of 510 eV and end at 561, the one k-point (¼, ¼, ¼) and 0.01 eV of Gaussian smearing. The meta-GGA r²SCAN and the screened hybrid HSE06 each relaxed all the atoms, at a fixed lattice. The learned potential PET-MAD proposed the forms. Each defect is in its lowest held charge, and a group such as OH is whole unless a note says otherwise. A layer's band edges are calculated apart, in the same functional on a k-mesh, and lined up by the potential at its inner atoms. They are the bulk material's, and lack a thin layer's confinement, though a monolayer's are those of the lone sheet. A crystal's have r²SCAN's shift from spin–orbit coupling, which nothing else has, and a glass's lie in the tails of its bands. Against 10 measured activation energies of H₂'s reaction with dangling bonds and of the H's loss, with zero-point terms, HSE06 was 0.35 eV off on average (16% of their size). That missed our marks, but beat predicting no change between like cases. The others' mean misses were: HISS 0.36 eV (17%), r²SCAN 0.39 eV (18%). At the Si and Ge of a channel, its barriers counted from H₂ in the gas were on average 0.33 eV too low (21%), and its energies to free an H atom 0.48 eV too high (18%). Some of the measured barriers count from H₂ dissolved in the oxide, which could move that first error by 0.1 eV (6%) either way. Those are all in Si, SiGe, SiC or SiO₂, and no other material's, passivant's or step's energy was checked. r²SCAN's anharmonic X–H stretches were on average 2.6% from 12 measured ones, some of them on free surfaces. That failed our check, as it did no better between like cases than predicting no change. Against 10 measured levels of dangling bonds at Si and SiC under SiO₂, HSE06 was 0.58 eV off on average (28% of the gap). That failed our check, as it did no better between like cases than predicting no change. On Si its +1/0 levels were on average 0.31 eV too low (28%), and its 0/−1 levels 0.13 eV too high (12%). On SiC those of a C adatom over a second-layer C, which may not be the measured centre, were 2.01 eV too high (62%). On the hollow site, which was tried afterwards, its +1/0 level was 0.43 eV too low (13%), and its 0/−1 level 0.92 eV too high (28%). Against 46 measured levels of main-group defects in bulk crystals, placed in the middle of such stacks' channels, HSE06 gave a value for 43, and was 0.13 eV off on average (7% of the gap). That missed our marks, but beat predicting no change between like cases. Against 24 measured levels of transition metals placed likewise, HSE06 was 0.18 eV off on average (13% of the gap). That passed our check. Against 9 measured levels in insulators, which are less surely assigned, HSE06 gave a value for 7, and was 0.54 eV off on average (8% of the insulator's calculated gap), mostly too low. That missed our marks, but beat predicting no change between like cases. Against 36 measured valence offsets at insulators, HSE06 was 0.73 eV off on average (36% of their size), mostly too low. That missed our marks, but beat predicting no change between like cases. HSE06's isotropic hyperfine couplings were a median of 22% from 9 measured ones. That missed our marks, but beat predicting no change between like cases. For Al₂O₃ on GaN(0001), the HSE06 barrier for holes from GaN into amorphous Al₂O₃, at its (0001) face, is 0.65 eV (60%) under the median of 5 laboratories' measurements, which span 1.4 eV. For Al₂O₃ on GaN(0001), the HSE06 barrier for holes from GaN into amorphous Al₂O₃, at its (000-1) face, is 0.56 eV (28%) under one laboratory's measurement. For Al₂O₃ on GaN(0001), the HSE06 barrier for electrons from GaN into amorphous Al₂O₃, at its (0001) face, is 0.40 eV (18%) under one laboratory's measurement. On Al₂O₃ on GaN(0001): The disorder of so small a cell leaves a built-in field of about 0.9 V/nm in the film, in HSE06, which shifts its levels with depth. The Al₂O₃ has partly ordered, following the crystal, with its O in five planes, so it is no true glass, though its band edges are taken as the glass's."}, {"for": ["25%: a vacancy of O, with Al₀.₂₅Ga₀.₇₅N"], "about": "Plane-wave PAW DFT, with waves that fade out about a cutoff of 510 eV and end at 561, the one k-point (¼, ¼, ¼) and 0.01 eV of Gaussian smearing. The meta-GGA r²SCAN and the screened hybrid HSE06 each relaxed all the atoms, at a fixed lattice. The learned potential PET-MAD proposed the forms. Each defect is in its lowest held charge, and a group such as OH is whole unless a note says otherwise. A layer's band edges are calculated apart, in the same functional on a k-mesh, and lined up by the potential at its inner atoms. They are the bulk material's, and lack a thin layer's confinement, though a monolayer's are those of the lone sheet. A crystal's have r²SCAN's shift from spin–orbit coupling, which nothing else has, and a glass's lie in the tails of its bands. Against 10 measured activation energies of H₂'s reaction with dangling bonds and of the H's loss, with zero-point terms, HSE06 was 0.35 eV off on average (16% of their size). That missed our marks, but beat predicting no change between like cases. The others' mean misses were: HISS 0.36 eV (17%), r²SCAN 0.39 eV (18%). At the Si and Ge of a channel, its barriers counted from H₂ in the gas were on average 0.33 eV too low (21%), and its energies to free an H atom 0.48 eV too high (18%). Some of the measured barriers count from H₂ dissolved in the oxide, which could move that first error by 0.1 eV (6%) either way. Those are all in Si, SiGe, SiC or SiO₂, and no other material's, passivant's or step's energy was checked. r²SCAN's anharmonic X–H stretches were on average 2.6% from 12 measured ones, some of them on free surfaces. That failed our check, as it did no better between like cases than predicting no change. Against 10 measured levels of dangling bonds at Si and SiC under SiO₂, HSE06 was 0.58 eV off on average (28% of the gap). That failed our check, as it did no better between like cases than predicting no change. On Si its +1/0 levels were on average 0.31 eV too low (28%), and its 0/−1 levels 0.13 eV too high (12%). On SiC those of a C adatom over a second-layer C, which may not be the measured centre, were 2.01 eV too high (62%). On the hollow site, which was tried afterwards, its +1/0 level was 0.43 eV too low (13%), and its 0/−1 level 0.92 eV too high (28%). Against 46 measured levels of main-group defects in bulk crystals, placed in the middle of such stacks' channels, HSE06 gave a value for 43, and was 0.13 eV off on average (7% of the gap). That missed our marks, but beat predicting no change between like cases. Against 24 measured levels of transition metals placed likewise, HSE06 was 0.18 eV off on average (13% of the gap). That passed our check. Against 9 measured levels in insulators, which are less surely assigned, HSE06 gave a value for 7, and was 0.54 eV off on average (8% of the insulator's calculated gap), mostly too low. That missed our marks, but beat predicting no change between like cases. Against 36 measured valence offsets at insulators, HSE06 was 0.73 eV off on average (36% of their size), mostly too low. That missed our marks, but beat predicting no change between like cases. HSE06's isotropic hyperfine couplings were a median of 22% from 9 measured ones. That missed our marks, but beat predicting no change between like cases. For Al₂O₃ on Al₀.₂₅Ga₀.₇₅N(0001), the HSE06 barrier for holes from Al₀.₂₅Ga₀.₇₅N into amorphous Al₂O₃, at its (0001) face, is 0.77 eV (77%) under the median of 2 laboratories' measurements. For Al₂O₃ on Al₀.₂₅Ga₀.₇₅N(0001), the HSE06 barrier for electrons from Al₀.₂₅Ga₀.₇₅N into amorphous Al₂O₃, at its (0001) face, is 0.64 eV (30%) under one laboratory's measurement. On Al₂O₃ on Al₀.₂₅Ga₀.₇₅N(0001): The disorder of so small a cell leaves a built-in field of about 0.6 V/nm in the film, in HSE06, which shifts its levels with depth. The Al₂O₃ has partly ordered, following the crystal, with its O in five planes, so it is no true glass, though its band edges are taken as the glass's."}], "members": [{"member": "0%: a vacancy of O, with GaN", "note": "In HSE06 these two charges are never the lowest together. In HSE06's charge +4 the passivant has left the vacancy's neighbours, and bonds only to N11 and O237. The stack's own N11 lies within 1.2 Å of the vacant site, so that charge's energies and levels aren't those of an open vacancy. In HSE06's charge +3 the passivant has left the vacancy's neighbours, and bonds only to N11 and O237. The stack's own N11 lies within 1.2 Å of the vacant site, so that charge's energies and levels aren't those of an open vacancy. In HSE06's charge +2 the passivant has left the vacancy's neighbours, and bonds only to N11 and O185. The stack's own N11 lies within 1.2 Å of the vacant site, so that charge's energies and levels aren't those of an open vacancy. In HSE06's charge +1 the passivant has left the vacancy's neighbours, and bonds only to N11 and O185. The stack's own N11 lies within 1.2 Å of the vacant site, so that charge's energies and levels aren't those of an open vacancy. This site's other passivants may count from the higher form, so their energies needn't compare with these. Bare: In r²SCAN charge +2 lies 0.62 eV lower, by its relaxation alone, once the defect has moved to a site nearby, which isn't counted here. Bare: In HSE06's charge +2, 0, −1 and −2 a neighbouring N has moved into the vacant site and left its own, which makes another defect. So a level between such a charge and another joins two different defects. With the passivant: In HSE06's charge +4, +3, +2 and +1 a neighbouring N has moved into the vacant site and left its own, which makes another defect. So a level between such a charge and another joins two different defects. With the passivant: In charge +4 and +3 the atoms ended in different forms in HSE06 and r²SCAN, so part of their difference is one of structure."}, {"member": "25%: a vacancy of O, with Al₀.₂₅Ga₀.₇₅N", "note": "In HSE06 these two charges are never the lowest together. In HSE06's charge +4 the passivant has left the vacancy's neighbours, and bonds only to N11 and O185. The stack's own N11 lies within 1.2 Å of the vacant site, so that charge's energies and levels aren't those of an open vacancy. In HSE06's charge +3 the passivant has left the vacancy's neighbours, and bonds only to N11 and O185. The stack's own N11 lies within 1.2 Å of the vacant site, so that charge's energies and levels aren't those of an open vacancy. In HSE06's charge +2 the passivant has left the vacancy's neighbours, and bonds only to N11 and O185. The stack's own N11 lies within 1.2 Å of the vacant site, so that charge's energies and levels aren't those of an open vacancy. Bare: In r²SCAN charge +2 lies 3.82 eV lower, by its relaxation alone, once the defect has moved to a site nearby, which isn't counted here. Bare: In HSE06's charge +1, 0, −1 and −2 a neighbouring N has moved into the vacant site and left its own, which makes another defect. So a level between such a charge and another joins two different defects. With the passivant: In HSE06's charge +4, +3 and +2 a neighbouring N has moved into the vacant site and left its own, which makes another defect. So a level between such a charge and another joins two different defects. With the passivant: In charge +1 the atoms ended in different forms in HSE06 and r²SCAN, so part of their difference is one of structure."}]}, {"quantity": "the level +2/0 with the passivant, in eV over the valence edge of the material that each member names", "methods_and_checks": [{"for": ["0%: a vacancy of O, with GaN"], "about": "Plane-wave PAW DFT, with waves that fade out about a cutoff of 510 eV and end at 561, the one k-point (¼, ¼, ¼) and 0.01 eV of Gaussian smearing. The meta-GGA r²SCAN and the screened hybrid HSE06 each relaxed all the atoms, at a fixed lattice. The learned potential PET-MAD proposed the forms. Each defect is in its lowest held charge, and a group such as OH is whole unless a note says otherwise. A layer's band edges are calculated apart, in the same functional on a k-mesh, and lined up by the potential at its inner atoms. They are the bulk material's, and lack a thin layer's confinement, though a monolayer's are those of the lone sheet. A crystal's have r²SCAN's shift from spin–orbit coupling, which nothing else has, and a glass's lie in the tails of its bands. Against 10 measured activation energies of H₂'s reaction with dangling bonds and of the H's loss, with zero-point terms, HSE06 was 0.35 eV off on average (16% of their size). That missed our marks, but beat predicting no change between like cases. The others' mean misses were: HISS 0.36 eV (17%), r²SCAN 0.39 eV (18%). At the Si and Ge of a channel, its barriers counted from H₂ in the gas were on average 0.33 eV too low (21%), and its energies to free an H atom 0.48 eV too high (18%). Some of the measured barriers count from H₂ dissolved in the oxide, which could move that first error by 0.1 eV (6%) either way. Those are all in Si, SiGe, SiC or SiO₂, and no other material's, passivant's or step's energy was checked. r²SCAN's anharmonic X–H stretches were on average 2.6% from 12 measured ones, some of them on free surfaces. That failed our check, as it did no better between like cases than predicting no change. Against 10 measured levels of dangling bonds at Si and SiC under SiO₂, HSE06 was 0.58 eV off on average (28% of the gap). That failed our check, as it did no better between like cases than predicting no change. On Si its +1/0 levels were on average 0.31 eV too low (28%), and its 0/−1 levels 0.13 eV too high (12%). On SiC those of a C adatom over a second-layer C, which may not be the measured centre, were 2.01 eV too high (62%). On the hollow site, which was tried afterwards, its +1/0 level was 0.43 eV too low (13%), and its 0/−1 level 0.92 eV too high (28%). Against 46 measured levels of main-group defects in bulk crystals, placed in the middle of such stacks' channels, HSE06 gave a value for 43, and was 0.13 eV off on average (7% of the gap). That missed our marks, but beat predicting no change between like cases. Against 24 measured levels of transition metals placed likewise, HSE06 was 0.18 eV off on average (13% of the gap). That passed our check. Against 9 measured levels in insulators, which are less surely assigned, HSE06 gave a value for 7, and was 0.54 eV off on average (8% of the insulator's calculated gap), mostly too low. That missed our marks, but beat predicting no change between like cases. Against 36 measured valence offsets at insulators, HSE06 was 0.73 eV off on average (36% of their size), mostly too low. That missed our marks, but beat predicting no change between like cases. HSE06's isotropic hyperfine couplings were a median of 22% from 9 measured ones. That missed our marks, but beat predicting no change between like cases. For Al₂O₃ on GaN(0001), the HSE06 barrier for holes from GaN into amorphous Al₂O₃, at its (0001) face, is 0.65 eV (60%) under the median of 5 laboratories' measurements, which span 1.4 eV. For Al₂O₃ on GaN(0001), the HSE06 barrier for holes from GaN into amorphous Al₂O₃, at its (000-1) face, is 0.56 eV (28%) under one laboratory's measurement. For Al₂O₃ on GaN(0001), the HSE06 barrier for electrons from GaN into amorphous Al₂O₃, at its (0001) face, is 0.40 eV (18%) under one laboratory's measurement. On Al₂O₃ on GaN(0001): The disorder of so small a cell leaves a built-in field of about 0.9 V/nm in the film, in HSE06, which shifts its levels with depth. The Al₂O₃ has partly ordered, following the crystal, with its O in five planes, so it is no true glass, though its band edges are taken as the glass's."}, {"for": ["25%: a vacancy of O, with Al₀.₂₅Ga₀.₇₅N"], "about": "Plane-wave PAW DFT, with waves that fade out about a cutoff of 510 eV and end at 561, the one k-point (¼, ¼, ¼) and 0.01 eV of Gaussian smearing. The meta-GGA r²SCAN and the screened hybrid HSE06 each relaxed all the atoms, at a fixed lattice. The learned potential PET-MAD proposed the forms. Each defect is in its lowest held charge, and a group such as OH is whole unless a note says otherwise. A layer's band edges are calculated apart, in the same functional on a k-mesh, and lined up by the potential at its inner atoms. They are the bulk material's, and lack a thin layer's confinement, though a monolayer's are those of the lone sheet. A crystal's have r²SCAN's shift from spin–orbit coupling, which nothing else has, and a glass's lie in the tails of its bands. Against 10 measured activation energies of H₂'s reaction with dangling bonds and of the H's loss, with zero-point terms, HSE06 was 0.35 eV off on average (16% of their size). That missed our marks, but beat predicting no change between like cases. The others' mean misses were: HISS 0.36 eV (17%), r²SCAN 0.39 eV (18%). At the Si and Ge of a channel, its barriers counted from H₂ in the gas were on average 0.33 eV too low (21%), and its energies to free an H atom 0.48 eV too high (18%). Some of the measured barriers count from H₂ dissolved in the oxide, which could move that first error by 0.1 eV (6%) either way. Those are all in Si, SiGe, SiC or SiO₂, and no other material's, passivant's or step's energy was checked. r²SCAN's anharmonic X–H stretches were on average 2.6% from 12 measured ones, some of them on free surfaces. That failed our check, as it did no better between like cases than predicting no change. Against 10 measured levels of dangling bonds at Si and SiC under SiO₂, HSE06 was 0.58 eV off on average (28% of the gap). That failed our check, as it did no better between like cases than predicting no change. On Si its +1/0 levels were on average 0.31 eV too low (28%), and its 0/−1 levels 0.13 eV too high (12%). On SiC those of a C adatom over a second-layer C, which may not be the measured centre, were 2.01 eV too high (62%). On the hollow site, which was tried afterwards, its +1/0 level was 0.43 eV too low (13%), and its 0/−1 level 0.92 eV too high (28%). Against 46 measured levels of main-group defects in bulk crystals, placed in the middle of such stacks' channels, HSE06 gave a value for 43, and was 0.13 eV off on average (7% of the gap). That missed our marks, but beat predicting no change between like cases. Against 24 measured levels of transition metals placed likewise, HSE06 was 0.18 eV off on average (13% of the gap). That passed our check. Against 9 measured levels in insulators, which are less surely assigned, HSE06 gave a value for 7, and was 0.54 eV off on average (8% of the insulator's calculated gap), mostly too low. That missed our marks, but beat predicting no change between like cases. Against 36 measured valence offsets at insulators, HSE06 was 0.73 eV off on average (36% of their size), mostly too low. That missed our marks, but beat predicting no change between like cases. HSE06's isotropic hyperfine couplings were a median of 22% from 9 measured ones. That missed our marks, but beat predicting no change between like cases. For Al₂O₃ on Al₀.₂₅Ga₀.₇₅N(0001), the HSE06 barrier for holes from Al₀.₂₅Ga₀.₇₅N into amorphous Al₂O₃, at its (0001) face, is 0.77 eV (77%) under the median of 2 laboratories' measurements. For Al₂O₃ on Al₀.₂₅Ga₀.₇₅N(0001), the HSE06 barrier for electrons from Al₀.₂₅Ga₀.₇₅N into amorphous Al₂O₃, at its (0001) face, is 0.64 eV (30%) under one laboratory's measurement. On Al₂O₃ on Al₀.₂₅Ga₀.₇₅N(0001): The disorder of so small a cell leaves a built-in field of about 0.6 V/nm in the film, in HSE06, which shifts its levels with depth. The Al₂O₃ has partly ordered, following the crystal, with its O in five planes, so it is no true glass, though its band edges are taken as the glass's."}], "members": [{"member": "0%: a vacancy of O, with GaN", "note": "In HSE06's charge +4 the passivant has left the vacancy's neighbours, and bonds only to N11 and O237. The stack's own N11 lies within 1.2 Å of the vacant site, so that charge's energies and levels aren't those of an open vacancy. In HSE06's charge +3 the passivant has left the vacancy's neighbours, and bonds only to N11 and O237. The stack's own N11 lies within 1.2 Å of the vacant site, so that charge's energies and levels aren't those of an open vacancy. In HSE06's charge +2 the passivant has left the vacancy's neighbours, and bonds only to N11 and O185. The stack's own N11 lies within 1.2 Å of the vacant site, so that charge's energies and levels aren't those of an open vacancy. In HSE06's charge +1 the passivant has left the vacancy's neighbours, and bonds only to N11 and O185. The stack's own N11 lies within 1.2 Å of the vacant site, so that charge's energies and levels aren't those of an open vacancy. This site's other passivants may count from the higher form, so their energies needn't compare with these. Bare: In r²SCAN charge +2 lies 0.62 eV lower, by its relaxation alone, once the defect has moved to a site nearby, which isn't counted here. Bare: In HSE06's charge +2, 0, −1 and −2 a neighbouring N has moved into the vacant site and left its own, which makes another defect. So a level between such a charge and another joins two different defects. With the passivant: In HSE06's charge +4, +3, +2 and +1 a neighbouring N has moved into the vacant site and left its own, which makes another defect. So a level between such a charge and another joins two different defects. With the passivant: In charge +4 and +3 the atoms ended in different forms in HSE06 and r²SCAN, so part of their difference is one of structure."}, {"member": "25%: a vacancy of O, with Al₀.₂₅Ga₀.₇₅N", "note": "In HSE06's charge +4 the passivant has left the vacancy's neighbours, and bonds only to N11 and O185. The stack's own N11 lies within 1.2 Å of the vacant site, so that charge's energies and levels aren't those of an open vacancy. In HSE06's charge +3 the passivant has left the vacancy's neighbours, and bonds only to N11 and O185. The stack's own N11 lies within 1.2 Å of the vacant site, so that charge's energies and levels aren't those of an open vacancy. In HSE06's charge +2 the passivant has left the vacancy's neighbours, and bonds only to N11 and O185. The stack's own N11 lies within 1.2 Å of the vacant site, so that charge's energies and levels aren't those of an open vacancy. Bare: In r²SCAN charge +2 lies 3.82 eV lower, by its relaxation alone, once the defect has moved to a site nearby, which isn't counted here. Bare: In HSE06's charge +1, 0, −1 and −2 a neighbouring N has moved into the vacant site and left its own, which makes another defect. So a level between such a charge and another joins two different defects. With the passivant: In HSE06's charge +4, +3 and +2 a neighbouring N has moved into the vacant site and left its own, which makes another defect. So a level between such a charge and another joins two different defects. With the passivant: In charge +1 the atoms ended in different forms in HSE06 and r²SCAN, so part of their difference is one of structure."}]}, {"quantity": "the level +1/0 with the passivant, in eV over the valence edge of the material that each member names", "methods_and_checks": [{"for": ["0%: a vacancy of O, with GaN"], "about": "Plane-wave PAW DFT, with waves that fade out about a cutoff of 510 eV and end at 561, the one k-point (¼, ¼, ¼) and 0.01 eV of Gaussian smearing. The meta-GGA r²SCAN and the screened hybrid HSE06 each relaxed all the atoms, at a fixed lattice. The learned potential PET-MAD proposed the forms. Each defect is in its lowest held charge, and a group such as OH is whole unless a note says otherwise. A layer's band edges are calculated apart, in the same functional on a k-mesh, and lined up by the potential at its inner atoms. They are the bulk material's, and lack a thin layer's confinement, though a monolayer's are those of the lone sheet. A crystal's have r²SCAN's shift from spin–orbit coupling, which nothing else has, and a glass's lie in the tails of its bands. Against 10 measured activation energies of H₂'s reaction with dangling bonds and of the H's loss, with zero-point terms, HSE06 was 0.35 eV off on average (16% of their size). That missed our marks, but beat predicting no change between like cases. The others' mean misses were: HISS 0.36 eV (17%), r²SCAN 0.39 eV (18%). At the Si and Ge of a channel, its barriers counted from H₂ in the gas were on average 0.33 eV too low (21%), and its energies to free an H atom 0.48 eV too high (18%). Some of the measured barriers count from H₂ dissolved in the oxide, which could move that first error by 0.1 eV (6%) either way. Those are all in Si, SiGe, SiC or SiO₂, and no other material's, passivant's or step's energy was checked. r²SCAN's anharmonic X–H stretches were on average 2.6% from 12 measured ones, some of them on free surfaces. That failed our check, as it did no better between like cases than predicting no change. Against 10 measured levels of dangling bonds at Si and SiC under SiO₂, HSE06 was 0.58 eV off on average (28% of the gap). That failed our check, as it did no better between like cases than predicting no change. On Si its +1/0 levels were on average 0.31 eV too low (28%), and its 0/−1 levels 0.13 eV too high (12%). On SiC those of a C adatom over a second-layer C, which may not be the measured centre, were 2.01 eV too high (62%). On the hollow site, which was tried afterwards, its +1/0 level was 0.43 eV too low (13%), and its 0/−1 level 0.92 eV too high (28%). Against 46 measured levels of main-group defects in bulk crystals, placed in the middle of such stacks' channels, HSE06 gave a value for 43, and was 0.13 eV off on average (7% of the gap). That missed our marks, but beat predicting no change between like cases. Against 24 measured levels of transition metals placed likewise, HSE06 was 0.18 eV off on average (13% of the gap). That passed our check. Against 9 measured levels in insulators, which are less surely assigned, HSE06 gave a value for 7, and was 0.54 eV off on average (8% of the insulator's calculated gap), mostly too low. That missed our marks, but beat predicting no change between like cases. Against 36 measured valence offsets at insulators, HSE06 was 0.73 eV off on average (36% of their size), mostly too low. That missed our marks, but beat predicting no change between like cases. HSE06's isotropic hyperfine couplings were a median of 22% from 9 measured ones. That missed our marks, but beat predicting no change between like cases. For Al₂O₃ on GaN(0001), the HSE06 barrier for holes from GaN into amorphous Al₂O₃, at its (0001) face, is 0.65 eV (60%) under the median of 5 laboratories' measurements, which span 1.4 eV. For Al₂O₃ on GaN(0001), the HSE06 barrier for holes from GaN into amorphous Al₂O₃, at its (000-1) face, is 0.56 eV (28%) under one laboratory's measurement. For Al₂O₃ on GaN(0001), the HSE06 barrier for electrons from GaN into amorphous Al₂O₃, at its (0001) face, is 0.40 eV (18%) under one laboratory's measurement. On Al₂O₃ on GaN(0001): The disorder of so small a cell leaves a built-in field of about 0.9 V/nm in the film, in HSE06, which shifts its levels with depth. The Al₂O₃ has partly ordered, following the crystal, with its O in five planes, so it is no true glass, though its band edges are taken as the glass's."}, {"for": ["25%: a vacancy of O, with Al₀.₂₅Ga₀.₇₅N"], "about": "Plane-wave PAW DFT, with waves that fade out about a cutoff of 510 eV and end at 561, the one k-point (¼, ¼, ¼) and 0.01 eV of Gaussian smearing. The meta-GGA r²SCAN and the screened hybrid HSE06 each relaxed all the atoms, at a fixed lattice. The learned potential PET-MAD proposed the forms. Each defect is in its lowest held charge, and a group such as OH is whole unless a note says otherwise. A layer's band edges are calculated apart, in the same functional on a k-mesh, and lined up by the potential at its inner atoms. They are the bulk material's, and lack a thin layer's confinement, though a monolayer's are those of the lone sheet. A crystal's have r²SCAN's shift from spin–orbit coupling, which nothing else has, and a glass's lie in the tails of its bands. Against 10 measured activation energies of H₂'s reaction with dangling bonds and of the H's loss, with zero-point terms, HSE06 was 0.35 eV off on average (16% of their size). That missed our marks, but beat predicting no change between like cases. The others' mean misses were: HISS 0.36 eV (17%), r²SCAN 0.39 eV (18%). At the Si and Ge of a channel, its barriers counted from H₂ in the gas were on average 0.33 eV too low (21%), and its energies to free an H atom 0.48 eV too high (18%). Some of the measured barriers count from H₂ dissolved in the oxide, which could move that first error by 0.1 eV (6%) either way. Those are all in Si, SiGe, SiC or SiO₂, and no other material's, passivant's or step's energy was checked. r²SCAN's anharmonic X–H stretches were on average 2.6% from 12 measured ones, some of them on free surfaces. That failed our check, as it did no better between like cases than predicting no change. Against 10 measured levels of dangling bonds at Si and SiC under SiO₂, HSE06 was 0.58 eV off on average (28% of the gap). That failed our check, as it did no better between like cases than predicting no change. On Si its +1/0 levels were on average 0.31 eV too low (28%), and its 0/−1 levels 0.13 eV too high (12%). On SiC those of a C adatom over a second-layer C, which may not be the measured centre, were 2.01 eV too high (62%). On the hollow site, which was tried afterwards, its +1/0 level was 0.43 eV too low (13%), and its 0/−1 level 0.92 eV too high (28%). Against 46 measured levels of main-group defects in bulk crystals, placed in the middle of such stacks' channels, HSE06 gave a value for 43, and was 0.13 eV off on average (7% of the gap). That missed our marks, but beat predicting no change between like cases. Against 24 measured levels of transition metals placed likewise, HSE06 was 0.18 eV off on average (13% of the gap). That passed our check. Against 9 measured levels in insulators, which are less surely assigned, HSE06 gave a value for 7, and was 0.54 eV off on average (8% of the insulator's calculated gap), mostly too low. That missed our marks, but beat predicting no change between like cases. Against 36 measured valence offsets at insulators, HSE06 was 0.73 eV off on average (36% of their size), mostly too low. That missed our marks, but beat predicting no change between like cases. HSE06's isotropic hyperfine couplings were a median of 22% from 9 measured ones. That missed our marks, but beat predicting no change between like cases. For Al₂O₃ on Al₀.₂₅Ga₀.₇₅N(0001), the HSE06 barrier for holes from Al₀.₂₅Ga₀.₇₅N into amorphous Al₂O₃, at its (0001) face, is 0.77 eV (77%) under the median of 2 laboratories' measurements. For Al₂O₃ on Al₀.₂₅Ga₀.₇₅N(0001), the HSE06 barrier for electrons from Al₀.₂₅Ga₀.₇₅N into amorphous Al₂O₃, at its (0001) face, is 0.64 eV (30%) under one laboratory's measurement. On Al₂O₃ on Al₀.₂₅Ga₀.₇₅N(0001): The disorder of so small a cell leaves a built-in field of about 0.6 V/nm in the film, in HSE06, which shifts its levels with depth. The Al₂O₃ has partly ordered, following the crystal, with its O in five planes, so it is no true glass, though its band edges are taken as the glass's."}], "members": [{"member": "0%: a vacancy of O, with GaN", "note": "In HSE06 these two charges are never the lowest together. In HSE06's charge +4 the passivant has left the vacancy's neighbours, and bonds only to N11 and O237. The stack's own N11 lies within 1.2 Å of the vacant site, so that charge's energies and levels aren't those of an open vacancy. In HSE06's charge +3 the passivant has left the vacancy's neighbours, and bonds only to N11 and O237. The stack's own N11 lies within 1.2 Å of the vacant site, so that charge's energies and levels aren't those of an open vacancy. In HSE06's charge +2 the passivant has left the vacancy's neighbours, and bonds only to N11 and O185. The stack's own N11 lies within 1.2 Å of the vacant site, so that charge's energies and levels aren't those of an open vacancy. In HSE06's charge +1 the passivant has left the vacancy's neighbours, and bonds only to N11 and O185. The stack's own N11 lies within 1.2 Å of the vacant site, so that charge's energies and levels aren't those of an open vacancy. This site's other passivants may count from the higher form, so their energies needn't compare with these. Bare: In r²SCAN charge +2 lies 0.62 eV lower, by its relaxation alone, once the defect has moved to a site nearby, which isn't counted here. Bare: In HSE06's charge +2, 0, −1 and −2 a neighbouring N has moved into the vacant site and left its own, which makes another defect. So a level between such a charge and another joins two different defects. With the passivant: In HSE06's charge +4, +3, +2 and +1 a neighbouring N has moved into the vacant site and left its own, which makes another defect. So a level between such a charge and another joins two different defects. With the passivant: In charge +4 and +3 the atoms ended in different forms in HSE06 and r²SCAN, so part of their difference is one of structure.", "TASK": 0.7, "r²SCAN": 1.0}, {"member": "25%: a vacancy of O, with Al₀.₂₅Ga₀.₇₅N", "note": "In HSE06 these two charges are never the lowest together. In HSE06's charge +4 the passivant has left the vacancy's neighbours, and bonds only to N11 and O185. The stack's own N11 lies within 1.2 Å of the vacant site, so that charge's energies and levels aren't those of an open vacancy. In HSE06's charge +3 the passivant has left the vacancy's neighbours, and bonds only to N11 and O185. The stack's own N11 lies within 1.2 Å of the vacant site, so that charge's energies and levels aren't those of an open vacancy. In HSE06's charge +2 the passivant has left the vacancy's neighbours, and bonds only to N11 and O185. The stack's own N11 lies within 1.2 Å of the vacant site, so that charge's energies and levels aren't those of an open vacancy. Bare: In r²SCAN charge +2 lies 3.82 eV lower, by its relaxation alone, once the defect has moved to a site nearby, which isn't counted here. Bare: In HSE06's charge +1, 0, −1 and −2 a neighbouring N has moved into the vacant site and left its own, which makes another defect. So a level between such a charge and another joins two different defects. With the passivant: In HSE06's charge +4, +3 and +2 a neighbouring N has moved into the vacant site and left its own, which makes another defect. So a level between such a charge and another joins two different defects. With the passivant: In charge +1 the atoms ended in different forms in HSE06 and r²SCAN, so part of their difference is one of structure.", "HISS": 2.19, "TASK": 0.8, "r²SCAN": 0.86}]}]}